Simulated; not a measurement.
{"title": "H₂O₂ breaking the Si–Si back bond of (*Ge)(*GeH)(*Si)SiH, on Si₀.₅Ge₀.₅(100)-(2×1), with one H on each dimer atom, at site 2", "sort": "cleavage of a back bond", "process": "chemical etching, by neutral molecules or atoms in a vacuum, with no ions, light or solvent", "equation": "(*Ge)(*GeH)(*Si)SiH + H₂O₂(g) → (*Ge)(*GeH)SiH(OH) + *Si(OH)", "notation": "A star marks an atom that is bound to the rest of the solid, a dot a dangling bond, and (g) one molecule or atom in the gas.", "surface": "Si₀.₅Ge₀.₅(100)-(2×1), with one H on each dimer atom.", "molecules": ["H₂O₂, hydrogen peroxide"], "series": [{"series": "A molecule breaks one of a surface atom's bonds (the proton's relay: none; the surface: Si₀.₅Ge₀.₅(100)-(2×1), with one H on each dimer atom; the site: 2; the bond: to *Si (a back bond); the atom's end groups: H; the atom's bonds to the solid: 3)", "what_changes": "the etchant", "here": "H₂O₂"}, {"series": "A molecule breaks one of a surface atom's bonds (the etchant: H₂O₂; the proton's relay: none; the surface: Si₀.₅Ge₀.₅(100)-(2×1), with one H on each dimer atom; the site: 2; the atom's end groups: H; the atom's bonds to the solid: 3; the kind of bond: one to the solid)", "what_changes": "the bond", "here": "to *Si (a back bond)"}, {"series": "A molecule breaks one of a surface atom's bonds (the etchant: H₂O₂; the proton's relay: none; the atom's end groups: H; the atom's bonds to the solid: 3; the kind of bond: one to the solid)", "what_changes": "the surface and its site, and where an atom has unlike bonds the one that breaks", "here": "Si₀.₅Ge₀.₅(100)-(2×1), with one H on each dimer atom; site 2; (*Ge)(*GeH)(*Si)SiH; bond to *Si (a back bond)"}], "method": {"slab": "The slab was cut from the bulk crystal, with 7 atomic layers and an H-capped back. The lowest 2 layers and their H are held. For this record DFT relaxed all but the 32 held atoms of the slab's 80 (Ge₂₈Si₂₈H₂₄), in a periodic cell of 11.07 by 11.07 Å at 90° (1.22 nm²) that is 25 Å high. The cell's sides and the held atoms' places were set beforehand, with our DFT code, another plane-wave PAW code.", "dft": "Plane-wave PAW DFT in VASP 6.6.1, with a cutoff of 500 eV, a 2×2 mesh of k-points shifted from Γ by 0.5 and 0.5 of a step, Gaussian smearing of 0.01 eV and a dipole correction. Each gas is one molecule in a box, at the same cutoff. The PAW datasets are VASP's Ge_GW, H_GW, O_GW_new and Si, whose projectors are applied in real space on slabs. Structures were converged on r²SCAN+rVV10's own forces, to 0.03 eV/Å unless a doubt says otherwise, by our optimiser, in which a learned potential only chooses the next point. Each energy is then a single point from a fresh start, with its total moment held at a whole number. Where a closed shell on a slab had orbitals that polarise easily, or a narrow gap, a start with opposed moments was tried too, and a triplet if that won, if the gap was narrow or, in r²SCAN+rVV10, if one atom had filled and empty levels close together. A molecule with a small gap was tried at other total moments. Other methods began from r²SCAN+rVV10's moments, and on a slab kept an open shell's total. The lowest state is given, and that search can miss a lower one. The values in HSE06-D3(BJ), rev-vdW-DF2 and RPBE are such single points on r²SCAN+rVV10's structures, and not those methods' own minima or saddles. RPBE has no dispersion term, so can put a state that dispersion binds, as it does a large adsorbed molecule, far too high. Short launches in RPBE start each run, seed its spins, and print the charges of r²SCAN+rVV10's orbitals, which they then hold still. Their energies and forces, of which VASP can warn, aren't used. HSE06's exact exchange is on VASP's coarser grid (PRECFOCK = Fast), which by an estimate puts about 1% of such cases off by 0.02 to 0.05 eV, or over 10% of a small value.", "search": "Paths were searched with the potential PET-MAD (PET-MAD-S 1.6, learned from r²SCAN without spin), with D3(BJ) added. From 1 choice of reacting atoms it relaxed 80 poses with the bonds half made, tried to climb from 16 of them to saddles, and drove the bonds from 26 other starts, and found 0 paths. A path, or another reaction altogether, may exist. Beside those counts, a second search from 40 new starts, with another learned potential, offered DFT no further path. Paths that begin after some other reaction were refused. That was so for 6 of the first search's tries, so another reaction may come first. Products with no other broken bond were also sought from every side of the bond. A further try sought open lines along which to lead the etchant to the bond, but none looked promising in PET-MAD, so DFT followed none.", "zero_point_terms": "They are harmonic, from the vibrations of 14 atoms at and around the reacting bonds, with all the others held. DFT's are from central differences of 0.03 Å, which soften the turning of an X–H, so that a free H₂'s or HF's reads up to about 200i cm⁻¹. "}, "known_errors": ["Where 17 saddles from the same search were set against experiments, mostly for small molecules on silicon and metals, r²SCAN+rVV10's energy from the gas was off by 0.38 eV on average (70% of their mean size), and too low in 16. Against seven measured activation energies of eliminations from silanes, halodisilanes and germanes in the gas, r²SCAN+rVV10 with zero-point terms was off by 0.18 eV on average (8%), and missed our mark on the changes between like reactions (0.28 eV off, or about 100% of their mean size). On those molecules ωB97M-V (7%) and CCSD(T) (5%) met our marks. The highest step of one atom's removal didn't predict the measured activation energies of eight whole etches of Si and SiO₂, and missed our mark. Three of those, all by halogens or their atoms, had a stage for which no path to a stable product was found, and the other five were off by 0.8 eV on average (about 80%). These checks, and any counts of repeated searches, are from calculations in our DFT code, another code. The quickest 26 of 28 steps that were searched afresh in both codes had the same sort of outcome, though in one a search found only a part of the path. Their r²SCAN+rVV10 barriers and other energies differed by a mean 0.018 eV (under 2%), and by at most 0.05 eV but for two reaction energies (0.13 and 0.28 eV), whose searches probably found different products. The other 2 weren't compared.", "In a random 44 steps with a whole barrier, a harder search from another seed moved that by a mean 0.04 eV (3%), and lowered no highest saddle by over 0.05 eV, but in two it found only a barrier 0.3 or 0.5 eV (5 or 48%) higher. Of eight with a partial or stray path, it lowered one by 1.05 eV (75% of those barriers' mean). Of 11 with no barrier, it gave a saddle in one. ", "Energies are electronic ones, extrapolated to no smearing, with no zero-point, thermal or entropy terms and no spin–orbit coupling. They hold for this slab and coverage, and the slab's size wasn't varied for this case."], "doubts": ["In this step both of the molecule's halves form new bonds. A step in which one atom is taken and the rest escapes as a radical wasn't searched, and may be easier.", "The alloy is one random arrangement, with each layer half Ge and every dimer Si–Ge, whereas Ge gathers at a real face."], "reacting_bonds": {"mechanism_searched": "The reacting Si atom gains OH, and the Si atom from which it parts gains OH.", "where_the_product's_search_began": "directly", "bonds_to_form": ["Si49–O81", "Si42–O82"], "bonds_to_break": ["O81–O82", "Si49–Si42"]}, "outcome": "No path for this step was found, so the barrier is unknown. The search ended thus: “The search with the potential found no path.” The product is the lowest that a separate search with the potential found, relaxed by DFT.", "values": [{"quantity": "barrier", "definition": "No path was found.", "eV": null}, {"quantity": "reaction energy", "definition": "The energy of the surface after the step less that of the reactants apart. It's negative where the step releases energy.", "eV": {"r²SCAN+rVV10": -4.29, "HSE06-D3(BJ)": -4.1, "rev-vdW-DF2": -3.98, "RPBE": -3.3}, "agreement": "The slab's 3 methods with dispersion agree on the sign, and span 0.31 eV, or 7% of r²SCAN+rVV10's value. RPBE, without dispersion, has the same sign as r²SCAN+rVV10.", "zero_point_term_to_add_eV": {"r²SCAN+rVV10": 0.06}}], "states": {"about": "All of these are r²SCAN+rVV10's, unless a key names another method. An atom's number is its place in the cell, and a bonded neighbour is any atom within about 1.3 times the sum of the covalent radii, which at a saddle can be a mere contact. Energies count from the surface before the step, with any arriving gas far away. Stiff vibrations are the harmonic ones above 1300 cm⁻¹, of the atoms around the reacting bonds alone. A slab's gap and edges are those of the whole thin slab at its k-points, surface states and underside included, so they aren't the material's own. Those points omit Γ, so they can overstate even the slab's gap, and serve only to compare states. Where a molecule has no bound empty level, its LUMO is a state of its box. The dipole is the whole cell's, and is positive where its positive end is on top. Bader's charges are left out where their basins were doubtful, and on a slab with covalent bonds between like atoms, where their signs can mislead. Hirshfeld's are on another scale, and are usually several times smaller. ", "in_order": [{"state": "the surface before the step", "is": "a minimum", "lengths_Å": {"Si49–Si42": 2.36}, "stiff_vibrations_per_cm": [2078, 2085, 2156], "bonded_neighbours_Å": {"Si42": "Si37 2.36, Si49 2.36, Si34 2.39, Ge50 2.41", "Si49": "H73 1.49, Si42 2.36, Ge41 2.40, Ge52 2.45"}, "hirshfeld_charges_e": {"Si42": 0.0, "Si49": 0.08}, "gap_eV": {"r²SCAN+rVV10": 1.68, "HSE06-D3(BJ)": 2.07}, "band_edges_from_the_vacuum_eV": {"r²SCAN+rVV10": {"highest_filled": -5.06, "lowest_empty": -3.38}, "HSE06-D3(BJ)": {"highest_filled": -5.27, "lowest_empty": -3.2}}, "dipole_e_Å": 0.01}, {"state": "the arriving gas", "is": "a molecule of H₂O₂", "lengths_Å": {"O81–O82": 1.45}, "stiff_vibrations_per_cm": [1326, 1430, 3721, 3733], "bonded_neighbours_Å": {"O81": "H83 0.97, O82 1.45", "O82": "H84 0.97, O81 1.45"}, "hirshfeld_charges_e": {"O81": -0.16, "O82": -0.16}, "homo_lumo_gap_eV": {"r²SCAN+rVV10": 5.91, "HSE06-D3(BJ)": 7.35}}, {"state": "the surface after the step", "is": "a minimum", "energy_eV": -4.29, "lengths_Å": {"Si49–O81": 1.68, "Si42–O82": 1.69, "O81–O82": 2.41, "Si49–Si42": 3.74}, "stiff_vibrations_per_cm": [2001, 2056, 2070, 3693, 3833], "bonded_neighbours_Å": {"Si42": "O82 1.69, Si34 2.36, Si37 2.36, Ge50 2.39", "Si49": "H73 1.52, O81 1.68, Ge41 2.42, Ge52 2.42", "O81": "H83 0.96, Si49 1.68", "O82": "H84 0.97, Si42 1.69"}, "hirshfeld_charges_e": {"Si42": 0.16, "Si49": 0.23, "O81": -0.29, "O82": -0.24}, "gap_eV": {"r²SCAN+rVV10": 1.78, "HSE06-D3(BJ)": 2.18}, "band_edges_from_the_vacuum_eV": {"r²SCAN+rVV10": {"highest_filled": -4.82, "lowest_empty": -3.05}, "HSE06-D3(BJ)": {"highest_filled": -5.04, "lowest_empty": -2.86}}, "dipole_e_Å": 0.17}]}, "structures": {"about": "Positions in Å of the reacting groups and the atoms that hold them, with the vacuum along +z. The minima and saddles are r²SCAN+rVV10's. The slab is periodic in its plane, so two bonded atoms may be printed a cell apart.", "the surface before the step": "Si34 5.54 8.31 12.65; Si37 8.28 5.54 12.37; Ge41 4.22 4.08 13.96; Si42 6.99 6.84 13.86; Si49 6.06 5.08 15.13; Ge50 8.80 7.78 15.14; Ge52 7.78 3.33 15.17; H73 5.72 5.50 16.52", "the surface after the step": "Si34 5.55 8.38 12.56; Si37 8.23 5.52 12.41; Ge41 4.21 3.97 14.09; Si42 7.05 7.03 13.78; Si49 5.80 4.22 15.90; Ge50 8.86 7.85 15.10; Ge52 7.89 3.17 15.28; H73 5.38 2.99 16.70; O81 5.70 5.36 17.13; O82 6.07 6.26 14.92; H83 5.45 4.98 17.97; H84 5.94 6.74 15.75"}, "run_times": ["search for the step's paths with the learned potential PET-MAD and D3(BJ), 2 runs (84 atoms): 2,195 to 5,641 s each on 16 vCPUs (AMD EPYC).", "starts for a second search with the learned potential PET-MAD and D3(BJ), 2 runs (84 atoms): 148 to 247 s each on 8 vCPUs (AMD EPYC, Intel Xeon).", "searches for saddles and their ends with a learned potential, and not DFT, 2 runs (84 atoms): 50 to 268 s each on one shared H100.", "search for the lowest product with the learned potential PET-MAD and D3(BJ) (84 atoms): 260 s on 16 vCPUs (AMD EPYC).", "single points of a molecule or a capped cluster in HSE06-D3(BJ), ωB97M-V, r²SCAN+rVV10, in a triple-zeta basis, in PySCF, 4 runs (25 to 29 atoms): 254 to 382 s each on 16 vCPUs (AMD EPYC, Intel Xeon).", "single points of a molecule or a capped cluster in HSE06-D3(BJ), ωB97M-V, r²SCAN+rVV10, in a triple-zeta basis, in PySCF (4 atoms): 19 s on 8 vCPUs (Intel Xeon).", "search for open lines to the bond with the learned potential PET-MAD and D3(BJ) (84 atoms): 743 s on 16 vCPUs (AMD EPYC).", "search for an intact product with the learned potential PET-MAD and D3(BJ) (84 atoms): 314 s on 16 vCPUs (Intel Xeon)."]}